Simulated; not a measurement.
{"formula": "LiAg2Cl6", "space_group": "P2_1/c", "property": "Bader charges", "method": {"name": "r²SCAN+rVV10, with Bader's analysis of the density", "program": "our DFT code", "known_error": "In our tests on over 100 crystals, our DFT code's and VASP's mean charges of an element differed by 0.01 e in the median, and by about 0.3 e at most, in perchlorates, where our DFT code's match a calculation with all the electrons."}, "notes": ["Sites are numbered by element in the order of the structure's list, and are given only where an element's atoms differ by 0.05 e or more.", "A Bader charge is not an oxidation state: in a salt it's usually smaller, and in an alloy it also counts how the atoms share the space.", "Our own script averages the atoms' charges, and gives any maximum of the density on a bond between two like atoms of a non-metal or metalloid to those atoms.", "Electrons between the atoms, as in an electride, count as an atom's unless the density has a maximum there."], "caution": "The crystal's structure or ground state is in some doubt; see the notes after the results.", "values": {"mean_charges_e": {"Li": 0.91, "Ag": 0.9, "Cl": -0.45}, "charges_of_unlike_sites_e": {"Cl1": -0.48, "Cl2": -0.47, "Cl3": -0.39}, "mean_basin_volumes_Å3": {"Li": 3.6, "Ag": 16.1, "Cl": 27.6}}, "structure": {"cell": {"a": 6.162, "b": 5.638, "c": 12.426, "beta": 111.3}, "sites": [["Li", "2a", 0, 0, 0], ["Ag", "4e", 0.3327, 0.0239, 0.8299], ["Cl", "4e", 0.039, 0.7314, 0.3456], ["Cl", "4e", 0.3031, 0.2441, 0.9875], ["Cl", "4e", 0.3617, 0.7044, 0.17]], "relaxed_in": "r²SCAN+rVV10", "starting_structure": "a calculated one from the Alexandria database"}, "ground_state": {"method": "r²SCAN+rVV10", "program": "our DFT code", "energy_above_hull_meV_per_atom": 46, "magnetic_order": "none"}, "notes_on_the_results": {"notes": ["The remaining notes are on the crystal's structure and ground state.", "The crystal's strongest bonds, judged by their lengths, formed layers before its relaxation, and now form a three-dimensional network.", "By the formula's charges, there are holes on its Ag or its anions, which r²SCAN+rVV10 may spread too far. So the real crystal may have moments or a gap, as most other salts with such holes do in our calculations."]}, "run_times": {"this_property": ["Our DFT code, r²SCAN+rVV10 single point with Bader charges (18 atoms, 224 k-points): 31 s on 16 vCPUs (Intel Xeon)."]}}